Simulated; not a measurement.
{"formula": "Mg5Pd10Si16", "space_group": "F-43m", "property": "Seebeck coefficient against doping and temperature", "of": {"carriers": "electrons"}, "method": {"name": "Boltzmann equation at a constant relaxation time, on HSE06's bands with spin–orbit coupling, as our own script fitted them to its levels and r²SCAN's", "program": "The DFT code and BoltzTraP2 26.3.1", "known_error": "In our tests on five undoped semimetals at 300 K, it had the wrong sign in two, and missed the measured coefficients by 8 to 79 μV/K, while it gave another, Fe₂VAl, a false gap of about 1 eV. In later tests with the DFT code on ScAs and WSi₂, whose bands overlap by over 1 eV, it had the right signs, and missed their small coefficients by up to 7 μV/K. Our only test on a doped crystal whose bands overlap by over 0.1 eV in r²SCAN was Cu₃SbSe₄, which is really a semiconductor, and there it missed measured coefficients by up to 370 μV/K."}, "notes": ["BoltzTraP2 interpolated the bands from 514 k-points that symmetry leaves distinct, and misses further points near the edges by about 2 meV.", "Each mass is that of one parabolic band with as many electrons and the same conductivity or Seebeck coefficient. Those are of the electrons alone, and count the undoped crystal's own among them.", "While one sign of carrier conducts, the coefficient depends on how the relaxation time changes with energy, and not on its length. The second set of values has scattering in proportion to the density of states, which in doped crystals missed measurements by more, nearly always falling short, and sometimes had the wrong sign. Among undoped semimetals it had the measured sign in CoSi, NbP, NbAs, TaAs and ScAs, but on r²SCAN's bands not in Fe₂VAl.", "Doping only moves the Fermi level in the static crystal's bands, which is crude at 10²¹ per cm³. Phonon drag and polarons are left out, and whether the crystal can be so doped or so heated isn't calculated."], "caution": "Some of these results are doubtful; see the notes after them.", "values": {"net_doping_per_cm3": [1e+18, 1e+19, 1e+20, 1e+21], "seebeck_coefficient_microvolt_per_K": {"300 K": [-77, -77, -75, -36], "600 K": [-59, -59, -60, -44], "900 K": [-47, -47, -48, -43]}, "seebeck_coefficient_with_scattering_by_density_of_states_microvolt_per_K": {"300 K": [-18, -18, -24, -45], "600 K": [-30, -30, -33, -40], "900 K": [-6, -7, -10, -23]}, "conductivity_over_relaxation_time_1e18_per_ohm_m_s": {"300 K": [40, 40, 44, 76], "600 K": [46, 46, 48, 67], "900 K": [51, 51, 52, 63]}, "undoped_seebeck_coefficient_microvolt_per_K": {"300 K": -77, "600 K": -59, "900 K": -47}, "undoped_seebeck_coefficient_with_scattering_by_density_of_states_microvolt_per_K": {"300 K": -18, "600 K": -30, "900 K": -6}, "undoped_conductivity_over_relaxation_time_1e18_per_ohm_m_s": {"300 K": 40, "600 K": 46, "900 K": 51}, "undoped_carriers_of_each_sign_per_cm3": {"300 K": 3.7e+20, "600 K": 5.3e+20, "900 K": 7.3e+20}, "fermi_level_above_the_conduction_band_bottom_eV": {"300 K": [0.04, 0.04, 0.05, 0.11], "600 K": [0.03, 0.03, 0.04, 0.11], "900 K": [0.02, 0.02, 0.03, 0.1]}, "conductivity_mass_in_electron_masses": {"300 K": [0.42, 0.43, 0.43, 0.54], "600 K": [0.55, 0.55, 0.56, 0.66], "900 K": [0.7, 0.7, 0.7, 0.81]}, "seebeck_mass_in_electron_masses": {"300 K": [2.9, 2.9, 2.9, 1.8], "600 K": [2.0, 2.0, 2.0, 1.4], "900 K": [1.6, 1.6, 1.6, 1.3]}, "highest_power_factor_over_relaxation_time_1e10_W_per_m_K2_s": {"300 K": 25, "600 K": 20, "900 K": 13}, "doping_at_that_power_factor_per_cm3": {"300 K": 2e+20, "600 K": 4e+20, "900 K": 5e+20}, "seebeck_coefficient_at_that_power_factor_microvolt_per_K": {"300 K": -74, "600 K": -60, "900 K": -48}, "overlap_of_these_bands_eV": 0.4}, "structure": {"cell": {"a": 12.579}, "sites": [["Mg", "4a", 0, 0, 0], ["Mg", "16e", 0.3464, 0.3464, 0.3464], ["Pd", "16e", 0.1271, 0.1271, 0.1271], ["Pd", "24f", 0.2637, 0, 0], ["Si", "16e", 0.5717, 0.5717, 0.5717], ["Si", "48h", 0.1838, 0.1838, 0.955]], "relaxed_in": "r²SCAN", "starting_structure": "a measured one from the Crystallography Open Database"}, "ground_state": {"method": "r²SCAN", "program": "dft", "energy_above_hull_meV_per_atom": 3, "magnetic_order": "none"}, "notes_on_the_results": {"notes": ["The bands are r²SCAN's, corrected by a fit to HSE06's own levels at 33 k-points. Near the edges the fit misses a point that is left out of it by about 6 meV, on average.", "The bands have an overlap of 0.40 eV, against an overlap of 0.36 eV in r²SCAN with spin–orbit coupling. A narrow gap or an overlap can change much with the method, and these results with it. HSE06 was made self-consistent on a thin k-mesh, which can widen a narrow gap by about 0.05 eV.", "Within 0.3 eV of their bottom, the conduction bands have minima at a point near k = (0.8, 0.2, 0.2) (24 valleys), at a point near k = (0.67, 0.37, 0) (24 valleys, in one spin–orbit branch, 0.26 eV higher), at L (4 valleys, 0.29 eV higher) and at a point near k = (0.63, 0.37, 0) (24 valleys, in one spin–orbit branch, 0.29 eV higher). Here k is in the reciprocal axes of the conventional cell. Valleys with a barrier of under 15 meV between them count as one. Where the coupling parts the spins, a valley that is named for a point may lie beside it.", "If the real crystal has a gap, even HSE06 may leave it too narrow or closed, since the structure was relaxed without one, which can move the bonds that set it.", "The undoped crystal's own electrons and holes change the coefficient by 10 μV/K or more up to 10²¹ per cm³ at 300 K, up to 10²¹ at 600 K and up to 10²¹ at 900 K, and the second set's often at heavier doping and lower temperature too. Those values hang on the overlap, and on giving electrons and holes the same relaxation time.", "The undoped values hang on the overlap, and the coefficient above all on the assumption that electrons and holes have the same relaxation time.", "The highest power factor is sought among the dopings of 10¹⁷ to 10²¹ per cm³ that give the coefficient the carriers' own sign, and leave the Fermi level within 0.5 eV of the overlap. At 300, 600 and 900 K its coefficient is under 100 μV/K in size, so the carriers' own conduction of heat would leave a poor thermoelectric."]}, "run_times": {"this_property": ["r²SCAN+SOC single point with band energies, 16 runs (31 atoms, 5×5×5 k-mesh): from 35 s (bands at 10 k-points) to 5.2 min (bands at 52 k-points) on 16 vCPUs, summing to 40 min.", "Gaussian-process model of a hybrid's correction to the bands, 3 runs: 6 s each on 4 vCPUs, summing to 18 s.", "HSE06+SOC single point with band energies, 5 runs (31 atoms, 2×2×2 k-mesh, bands at 6 k-points, light settings): 3.1 to 5.3 min each on 32 vCPUs, summing to 22 min.", "BoltzTraP2, band interpolation and Boltzmann transport (31 atoms, 28 bands, 514 irreducible k-points): 9 s on 4 vCPUs (Intel Xeon).", "BoltzTraP2, band interpolation and search for valleys (31 atoms, 28 bands, 514 irreducible k-points): 6 s on 4 vCPUs (Intel Xeon).", "Together these used 23 vCPU-hours."]}}